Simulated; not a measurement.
{"title": "On bare rutile TiO₂(110), one Ti atom takes 3 OiPr", "sort": "removal by an acid", "process": "A model of a step in thermal atomic layer etching. Materials and reagents are varied systematically, so this pair needn't be a known or workable etch.", "surface": "bare rutile TiO₂(110). The reacting atom is one of the top Ti atoms, chosen for its low coordination. It starts with 5 O as neighbours.", "notation": "Each energy is that of its equation's right side less the left, so it's negative where energy is released. What isn't in square brackets is a gas. OiPr is isopropoxide.", "series": [{"series": "On oxides, a metal atom takes 3 OiPr", "what_changes": "the surface", "here": "bare rutile TiO₂(110)"}, {"series": "On the (110) face of a rutile dioxide, a metal atom takes 3 OiPr", "what_changes": "the compound", "here": "TiO₂"}, {"series": "On bare rutile TiO₂(110), one Ti atom takes 3 of an anionic ligand", "what_changes": "the ligand", "here": "OiPr"}, {"series": "On bare rutile TiO₂(110), one Ti atom takes one OiPr after another", "what_changes": "their number", "here": 3}], "method": {"slab": "The slab was cut from the bulk crystal, with 3 trilayers, of which the lowest is held. Its back has split water, which stands in for the crystal below. For this record DFT relaxed all but the 54 held atoms of the slab's 126 (Ti₃₆H₁₂O₇₈), in a periodic cell of 10.97 by 10.97 Å at 72° (1.15 nm²) that is 30 Å high.", "dft": "Plane-wave PAW DFT in our DFT code, with a cutoff of 570 eV (around which the plane waves fade out), the Γ point alone, Gaussian smearing of 0.02 eV and a dipole correction. Each gas is one molecule in a box, at the same cutoff. Structures were converged on r²SCAN+rVV10's own forces, to 0.03 eV/Å unless a doubt says otherwise, by our optimiser, in which a learned potential only chooses the next point. Each energy is then a single point with a search for lower electronic states, magnetic ones included. The values in HSE06-D3(BJ), rev-vdW-DF2, RPBE and ωB97M-V are such single points on r²SCAN+rVV10's structures, and not those methods' own minima or saddles. RPBE has no dispersion term, so can put a state that dispersion binds, as it does a large adsorbed molecule, far too high.", "search": "Each changed surface was searched with the potential PET-MAD-S 1.6, learned from r²SCAN without spin, with D3(BJ) added, in 528 to 720 relaxations from random starts, short hot dynamics, ligands placed anew, hops of anions and hops of protons. Only forms in which every ligand is whole and bonded to the reacting atom, and no other metal atom has moved by over 1.6 Å, were counted. Those counts include a deeper search, from new starts and with more moves of anions, for the surface with 2 OiPr on its Ti atom and 2 H on its O atoms and the surface with 3 OiPr on its Ti atom and 3 H on its O atoms. More starts were then made from these states' forms and their relatives' (with other ligands, or more or fewer, on this slab or a like one), and most were first relaxed and ranked with a second learned potential. Such a start led DFT to the given form of [the surface with 3 OiPr on its Ti atom and 3 H on its O atoms]. This record's counts and times leave out that ranking, and the starts that weren't kept. Molecules' shapes and spins were searched with the learned potential OrbMol-v2. DFT relaxed the lowest one or few of each, and its own lowest is given. A lower form may exist."}, "known_errors": ["This sort missed our check against whether acetylacetone etches oxide powders continuously, a little or not at all, which tests only an order. Over 9 cases, the energy of an atom's whole removal from one flat face in r²SCAN+rVV10 put 7 of 20 like pairs (35%) in the measured order, where the mark was 75% and chance gives 50%. So these energies alone don't tell which oxides an acid etches. No other acid was tested. Split afterwards, 4 of 6 pairs of one valence were right, but only 3 of the other 14. The likely reason is that these energies lack the entropy of the gas that is used up, and so favour a metal that takes more ligands.", "A search with twice the effort and another seed led DFT to a form of one of the changed surfaces over 0.1 eV lower in 11 of 46 repeated cases (by up to 1.33 eV). Those repeats were made without any deeper search. On halides, slabs with 1.5 to 2.1 times the atoms changed 12 cases' energies by 0.076 eV on average (2.1% of their mean size), and by at most 0.22. VASP, on the same structures and where it found the same total moments, changed 26 cases' energies by 0.035 eV on average (1.3% of their mean size), and by at most 0.18. A finer k-mesh changed 24 cases' energies by 0.007 eV on average (0.2% of their mean size), and by at most 0.08.", "With two or more ligands on the atom, one search alone can miss a far lower form. ", "Molecules and crystals passed our check of the changes between like cases, against measured or tabulated enthalpies, which include the vibrations that these energies lack. r²SCAN+rVV10's mean errors, with their shares of the enthalpies' mean size, were 0.17 eV (5%) for 19 sublimations of halides, 0.10 eV (9%) for 13 gaseous dimers and adducts, 0.31 eV (33%) for 9 gas reactions that each exchange two to four F for Cl (half of it from InF₃ alone) and 0.33 eV (35%) for 4 reactions that form gaseous acetylacetonates. In the first two groups its values mostly lie above the enthalpies. On r²SCAN+rVV10's structures the four shares were 4, 8, 50 and 52% in HSE06-D3(BJ); 11, 10, 39 and 46% in rev-vdW-DF2; 43, 42, 41 and 53% in RPBE; 4, 5, 35 and 24% in ωB97M-V.", "Energies are electronic ones, extrapolated to no smearing, with no zero-point, thermal or entropy terms and no spin–orbit coupling. They hold for this slab and coverage, and the slab's size wasn't varied for this case.", "These are differences between minima. No barrier was calculated, nor any decomposition of the ligands, and each gas is the one written molecule, though some would condense or form larger ones."], "doubts": ["Some of these results are doubtful; see the notes after them."], "values": [{"quantity": "energy to take up the last ligand from its acid", "definition": "[the surface with 2 OiPr on its Ti atom and 2 H on its O atoms] + iPrOH → [the surface with 3 OiPr on its Ti atom and 3 H on its O atoms]", "eV": {"r²SCAN+rVV10": -1.96, "HSE06-D3(BJ)": -1.94, "rev-vdW-DF2": -1.76, "RPBE": -0.63, "ωB97M-V": -2.08}, "agreement": "The 4 methods with dispersion agree on the sign, and span 0.32 eV, or 16% of r²SCAN+rVV10's value. RPBE, without dispersion, has the same sign as r²SCAN+rVV10."}], "notes": ["In the search for the surface with 2 OiPr on its Ti atom and 2 H on its O atoms, the learned potential met a form 1.32 eV below its own lowest, in which a ligand was no longer bonded to the reacting atom, and which DFT didn't calculate. That form was passed over, so the state may be metastable.", "In the search for the surface with 3 OiPr on its Ti atom and 3 H on its O atoms, the learned potential met a form 0.35 eV below the given one, in which a ligand was no longer bonded to the reacting atom, and which DFT didn't calculate. That form was passed over, so the state may be metastable.", "With 3 OiPr, the Ti atom has moved 5.2 Å from its site, and is already partly removed."], "states": {"about": "All of these are r²SCAN+rVV10's, unless a key names another method. An atom's number is its place in the cell, and a bonded neighbour is any atom within about 1.3 times the sum of the covalent radii. A slab's gap and edges are those of the whole thin slab at its k-points, surface states and underside included, so they aren't the material's own. The dipole is the whole cell's, and is positive where its positive end is on top. Numbers differ from state to state. Positions are those of the reacting atom, its ligands and their bonded neighbours, or of the atoms around a vacancy, with the vacuum along +z.", "each": [{"state": "the starting surface", "formula": "Ti₃₆H₁₂O₇₈", "bonded_neighbours_Å": {"Ti98": "O86 1.79, O110 1.94, O109 1.94, O119 1.94, O118 1.94"}, "bonds_that_tie_it_to_the_surface_Å": {"Ti98": [1.79, 1.94, 1.94, 1.94, 1.94]}, "bader_charges_e": {"Ti98": 2.33}, "gap_eV": {"r²SCAN+rVV10": 2.27, "HSE06-D3(BJ)": 3.43}, "band_edges_from_the_vacuum_eV": {"r²SCAN+rVV10": {"highest_filled": -7.53, "lowest_empty": -5.26}, "HSE06-D3(BJ)": {"highest_filled": -8.27, "lowest_empty": -4.84}}, "dipole_e_Å": -0.52, "positions_Å": "O86 2.40 1.74 12.84; Ti98 2.40 1.73 14.64; O109 0.49 1.84 14.97; O110 2.87 3.58 14.97; O118 1.93 -0.13 14.95; O119 4.31 1.62 14.95"}, {"state": "the surface with 2 OiPr on its Ti atom and 2 H on its O atoms", "formula": "Ti₃₆C₆H₂₈O₈₀", "other_starts_relaxed_by_dft_lie_higher_by_eV": [0.03, 0.04, 0.06], "bonded_neighbours_Å": {"Ti98": "O125 1.84, O140 1.84, O119 1.89, O118 1.91, O129 2.25", "H127": "O122 0.98", "H128": "O126 0.99"}, "bonds_that_tie_it_to_the_surface_Å": {"Ti98": [1.84, 1.89, 1.91]}, "ligands'_bonds_to_metal_atoms_Å": ["OiPr: O129–Ti98 2.25, O129–Ti99 2.04", "OiPr: O140–Ti98 1.84"], "rise_from_its_starting_place_Å": 1.23, "bader_charges_e": {"Ti98": 2.29, "O129": -1.2, "O140": -1.14, "sum over the ligands": -1.16}, "gap_eV": {"r²SCAN+rVV10": 2.25, "HSE06-D3(BJ)": 3.4}, "dipole_e_Å": 0.1}, {"state": "the surface with 3 OiPr on its Ti atom and 3 H on its O atoms", "formula": "Ti₃₆C₉H₃₆O₈₁", "other_starts_relaxed_by_dft_lie_higher_by_eV": [0.59, 0.61, 0.66, 0.72, 0.8], "bonded_neighbours_Å": {"Ti98": "O130 1.77, O152 1.93, O141 1.99, O126 2.01, O114 2.05, O121 2.10", "H127": "O122 0.97", "H128": "O109 0.98", "H129": "O119 0.97"}, "bonds_that_tie_it_to_the_surface_Å": {"Ti98": [2.01, 2.05, 2.1]}, "ligands'_bonds_to_metal_atoms_Å": ["OiPr: O130–Ti98 1.77", "OiPr: O141–Ti97 2.03, O141–Ti98 1.99", "OiPr: O152–Ti98 1.93, O152–Ti102 2.18"], "rise_from_its_starting_place_Å": 2.21, "bader_charges_e": {"Ti98": 2.32, "O130": -1.1, "O141": -1.18, "O152": -1.17, "sum over the ligands": -1.6}, "gap_eV": {"r²SCAN+rVV10": 2.25, "HSE06-D3(BJ)": 3.4}, "band_edges_from_the_vacuum_eV": {"r²SCAN+rVV10": {"highest_filled": -6.03, "lowest_empty": -3.79}, "HSE06-D3(BJ)": {"highest_filled": -6.79, "lowest_empty": -3.39}}, "dipole_e_Å": 0.44, "positions_Å": "Ti97 0.20 -0.01 14.79; Ti98 -2.19 0.50 16.85; Ti102 -2.29 -1.78 14.75; O109 0.45 1.96 14.73; O114 -1.92 0.12 14.85; O119 -6.46 1.64 15.13; O121 -1.85 2.39 16.02; O122 0.48 4.31 16.17; O126 -4.02 0.80 16.05; H127 0.95 3.66 16.71; H128 1.24 2.16 14.19; H129 -7.40 1.40 15.15; O130 -2.52 1.20 18.44; C131 -3.04 2.25 19.24; C132 -4.30 2.80 18.59; C133 -1.97 3.31 19.42; H134 -3.29 1.81 20.21; H135 -5.03 2.01 18.42; H136 -4.05 3.25 17.62; H137 -4.74 3.57 19.23; H138 -1.68 3.72 18.45; H139 -1.08 2.89 19.90; H140 -2.35 4.13 20.04; O141 -0.23 0.20 16.77; C142 0.81 0.14 17.78; C143 0.27 -0.48 19.04; C144 1.39 1.53 17.98; H145 1.58 -0.52 17.37; H146 -0.51 0.13 19.50; H147 -0.14 -1.47 18.82; H148 1.09 -0.60 19.76; H149 1.84 1.88 17.05; H150 2.17 1.50 18.74; H151 0.61 2.22 18.31; O152 -2.53 -1.41 16.88; C153 -3.35 -2.24 17.73; C154 -2.48 -3.23 18.47; C155 -4.22 -1.42 18.67; H156 -4.02 -2.79 17.06; H157 -1.80 -3.73 17.79; H158 -1.91 -2.73 19.25; H159 -3.12 -3.98 18.95; H160 -3.61 -0.89 19.40; H161 -4.84 -0.70 18.12; H162 -4.89 -2.10 19.21"}, {"state": "iPrOH", "formula": "C₃H₈O", "bonded_neighbours_Å": {"H1": "O2 0.96"}, "bader_charges_e": {"H1": 0.55, "O2": -1.11}}]}, "notes_on_the_results": {"doubts": ["Binding on this face swings with the number of layers. On the bare slab, split water is bound about 0.1 eV (8%) more strongly than the mean for six and seven layers, and NH₃ within 2% of it. The slab's highest filled level lies in its lower half, about 0.3 eV inside the upper half's gap."]}, "run_times": ["r²SCAN+rVV10 relaxation in our DFT code, with the learned potential PET-MAD choosing the steps, 11 runs (126 to 162 atoms): 57 to 471 s each on 16 vCPUs (AMD EPYC, AMD EPYC 9755, Intel Xeon).", "r²SCAN+rVV10 single point in our DFT code, with a search for lower electronic states, 11 runs (126 to 162 atoms): 87 to 291 s each on 16 vCPUs (AMD EPYC, AMD EPYC 9755, Intel Xeon).", "search for low forms with the learned potential PET-MAD and D3(BJ), 7 runs (129 to 162 atoms): 1,572 to 6,506 s each on 16 vCPUs (AMD EPYC, Intel Xeon).", "search for low forms with the learned potential PET-MAD and D3(BJ) (126 atoms): 2,694 s on 32 vCPUs (AMD EPYC).", "rev-vdW-DF2 single point in our DFT code, with a search for lower electronic states, 3 runs (126 to 162 atoms): 41 to 135 s each on 16 vCPUs (AMD EPYC, AMD EPYC 9755).", "RPBE single point in our DFT code, with a search for lower electronic states, 3 runs (126 to 162 atoms): 26 to 82 s each on 16 vCPUs (AMD EPYC, AMD EPYC 9755).", "HSE06-D3(BJ) single point in our DFT code, with a search for lower electronic states (126 atoms): 19 s on one H200.", "ωB97M-V single point in our DFT code, with a search for lower electronic states, 2 runs (126 to 162 atoms): 35 to 41 s each on one H100.", "HSE06-D3(BJ) single point in our DFT code, with a search for lower electronic states (150 atoms): 653 s on 16 vCPUs (AMD EPYC 9755).", "ωB97M-V single point in our DFT code, with a search for lower electronic states (150 atoms): 1,945 s on 16 vCPUs (Intel Xeon).", "HSE06-D3(BJ) single point in our DFT code, with a search for lower electronic states (162 atoms): 19 s on one H100.", "search for a molecule's low forms with the learned potential OrbMol-v2 (12 atoms): 19 s on 8 vCPUs (AMD EPYC).", "r²SCAN+rVV10 relaxation of a molecule in our DFT code, with the learned potential OrbMol-v2 choosing the steps (12 atoms): 18 s on 16 vCPUs (AMD EPYC).", "r²SCAN+rVV10 single point of a molecule in our DFT code, with a search for lower electronic states (12 atoms): 40 s on 8 vCPUs (AMD EPYC).", "rev-vdW-DF2 single point of a molecule in our DFT code, with a search for lower electronic states (12 atoms): 24 s on 8 vCPUs (AMD EPYC).", "RPBE single point of a molecule in our DFT code, with a search for lower electronic states (12 atoms): 14 s on 8 vCPUs (AMD EPYC).", "HSE06-D3(BJ) single point of a molecule in our DFT code, with a search for lower electronic states (12 atoms): 32 s on 8 vCPUs (AMD EPYC).", "a run of our DFT code that needed more memory (12 atoms): 41 s on 8 vCPUs (AMD EPYC).", "ωB97M-V single point of a molecule in our DFT code, with a search for lower electronic states (12 atoms): 16 s on one H200."]}